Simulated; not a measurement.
{"formula": "NH3", "space_group": "P2_13", "property": "electric field gradients and quadrupole couplings", "method": {"name": "r²SCAN+rVV10", "program": "dft", "known_error": "In our tests on 74 crystals, 83 quadrupole couplings of various elements lay typically 10% from the measured ones, and within 25% four times in five, though small ones can be far off."}, "notes": ["The gradients are for atoms at rest. Vzz is the tensor's principal value of largest size. A coupling is the size of eQVzz/h, for the isotope's tabulated quadrupole moment Q (Stone, IAEA, INDC(NDS)-0833, 2021).", "Our tests had no ²H, and no ¹⁴N in a molecule. Where water or a CH₃, NH₃ or NH₄ group turns, a measured coupling is an average, and can be far smaller.", "The remaining notes are on the crystal's structure and ground state.", "One of its competing phases is an azide, and r²SCAN makes azides too stable beside N₂. So an azide can seem stable though the real one would release energy by giving off N₂.", "In a crystal of molecules, the gap in r²SCAN+rVV10 was typically 35 to 45% narrower than by G₀W₀ in our tests."], "caution": "The crystal's structure or ground state is in some doubt; see the notes after the results.", "values": {"sites": {"N": {"Vzz_1e21_V_per_m2": -7.14, "asymmetry": 0.0, "Vzz_axis": "along ⟨111⟩", "isotope": "14N", "quadrupole_coupling_size_MHz": 3.53, "highest_NQR_line_MHz": 2.65}, "H": {"Vzz_1e21_V_per_m2": 3.46, "asymmetry": 0.12, "isotope": "2H", "quadrupole_coupling_size_MHz": 0.239, "highest_NQR_line_MHz": 0.187}}}, "structure": {"cell": {"a": 4.889}, "sites": [["N", "4a", 0.0338, 0.0338, 0.0338], ["H", "12b", -0.1405, 0.1336, 0.9781]], "relaxed_in": "r²SCAN+rVV10", "starting_structure": "a calculated one from the Materials Project"}, "ground_state": {"method": "r²SCAN+rVV10", "program": "dft", "energy_above_hull_meV_per_atom": 0, "magnetic_order": "none"}, "notes_on_the_results": {"notes": ["Among the atoms of N, Vzz lies along 4 different directions.", "By Löwdin's projections, N's p orbital along the axis of Vzz holds 1.77 electrons, and the two across it 1.32 each on average. These counts move charge from anions to cations, so they compare only between sites with like neighbours, and to about 0.03 electron. In our tests such counts followed large changes of a gradient, but not always those of about 10%.", "The remaining notes are on the crystal's structure and ground state.", "The crystal's relaxation moved far from the starting structure."]}, "run_times": {"this_property": ["r²SCAN+rVV10 single point with electric field gradients (16 atoms, 432 k-points): 7 s on 4 vCPUs (Intel Xeon).", "r²SCAN+rVV10 single point (16 atoms, 432 k-points): 11 s on 4 vCPUs (Intel Xeon).", "Together these used 72 vCPU-seconds."]}}